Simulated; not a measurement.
{"formula": "ZnC4N2H4I2", "space_group": "P2_1/m", "property": "dielectric response", "method": {"name": "r²SCAN perturbation theory for the field, and r²SCAN+rVV10 finite displacements for the vibrations, at 0 K", "program": "dft"}, "notes": ["Harmonic stretches of bonds to H lie several per cent above the real ones.", "Any group that turns in the real crystal, and would add to the static permittivity, is held here in one orientation.", "The indices and the reflectance, at normal incidence, hold well below the gap and above the vibrations, and the polarisability is by Clausius and Mossotti's relation. A single permittivity is a mean over directions, and the single index and the reflectance follow from the mean electronic permittivity. The principal indices are listed lowest first, and the birefringence is their spread.", "Tensors have x along a and y in the plane of a and b, and a Born tensor is that of the atom at its site's listed position, with a row for each direction of the field. An element's sites are numbered in the structure's order.", "The listed frequencies are harmonic, at Γ and transverse, with each degenerate set given once. Stability away from Γ wasn't calculated.", "The values leave out spin–orbit coupling.", "The remaining notes are on the crystal's structure and ground state.", "The gap in r²SCAN+rVV10 is typically 20 to 30% too narrow, by our tests.", "With spin–orbit coupling a gap in r²SCAN+rVV10 is usually too narrow, so it needn't be nearer the real one than the gap without."], "structure": {"cell": {"a": 6.286, "b": 9.762, "c": 7.397, "beta": 110.07}, "sites": [["Zn", "2e", 0.1392, 0.25, 0.0526], ["C", "4f", 0.3063, 0.029, 0.8572], ["C", "4f", 0.4577, 0.566, 0.8325], ["N", "4f", 0.3498, 0.0947, 0.0244], ["H", "4f", 0.1493, 0.0528, 0.7424], ["H", "4f", 0.4248, 0.618, 0.696], ["I", "2e", 0.1324, 0.25, 0.3921], ["I", "2e", 0.7722, 0.25, 0.7707]], "relaxed_in": "r²SCAN+rVV10", "starting_structure": "a measured one from the Crystallography Open Database"}, "values": {"static_permittivity": 4.51, "electronic_permittivity": 3.39, "ionic_permittivity": 1.11, "refractive_index": 1.84, "principal_refractive_indices": [1.743, 1.799, 1.976], "birefringence": 0.233, "reflectance_below_the_gap": 0.088, "electronic_polarisability_Å3_per_formula_unit": 22.6, "static_permittivity_tensor": [[4.53, 0, 0.39], [0, 4.17, 0], [0.39, 0, 4.82]], "electronic_permittivity_tensor": [[3.38, 0, 0.28], [0, 3.04, 0], [0.28, 0, 3.76]], "born_charges_e": [{"site": "Zn", "mean": 1.89, "tensor": [[1.99, 0, 0], [0, 1.54, 0], [0.05, 0, 2.13]]}, {"site": "C1", "mean": 0.11, "tensor": [[0.31, -0.1, -0.25], [0.25, 0.05, 0.07], [0.58, -0.57, -0.03]]}, {"site": "C2", "mean": 0.11, "tensor": [[-0.04, -0.41, 0.1], [0.04, 0.27, 0.15], [-0.67, -0.44, 0.1]]}, {"site": "N", "mean": -0.62, "tensor": [[-0.83, 0.17, 0.25], [0.26, -0.79, 0.08], [0.19, 0.09, -0.23]]}, {"site": "H1", "mean": 0.19, "tensor": [[0.19, -0.01, 0], [-0.04, 0.22, -0.05], [-0.07, -0.03, 0.15]]}, {"site": "H2", "mean": 0.18, "tensor": [[0.22, 0.02, -0.02], [-0.02, 0.13, -0.02], [0.01, 0.02, 0.19]]}, {"site": "I1", "mean": -0.98, "tensor": [[-0.82, 0, 0.03], [0, -0.68, 0], [0, 0, -1.44]]}, {"site": "I2", "mean": -0.84, "tensor": [[-0.85, 0, -0.2], [0, -0.61, 0], [-0.14, 0, -1.05]]}], "infrared_active_frequencies_cm-1": [39, 54, 73, 75, 96, 108, 127, 135, 171, 230, 243, 262, 352, 366, 441, 471, 814, 830, 993, 1001, 1075, 1081, 1112, 1119, 1143, 1147, 1266, 1269, 1445, 1447, 1513, 1518, 3164, 3168, 3183, 3183], "permittivity_that_each_adds": [0.01, 0.23, 0.19, 0.29, 0.0, 0.0, 0.02, 0.02, 0.04, 0.12, 0.03, 0.06, 0.0, 0.0, 0.03, 0.04, 0.0, 0.0, 0.0, 0.0, 0.0, 0.0, 0.0, 0.0, 0.0, 0.0, 0.0, 0.0, 0.0, 0.01, 0.0, 0.0, 0.0, 0.0, 0.0, 0.0], "other_optical_frequencies_cm-1": [26, 40, 48, 50, 63, 98, 103, 123, 133, 185, 194, 201, 205, 229, 252, 675, 679, 706, 709, 756, 764, 918, 925, 986, 994, 1053, 1058, 1246, 1250, 1365, 1370, 1552, 1554, 1646, 1648, 3164, 3168, 3185, 3185], "highest_polar_longitudinal_frequency_cm-1": 3184}, "ground_state": {"method": "r²SCAN+rVV10", "program": "dft", "energy_above_hull_meV_per_atom": 201, "magnetic_order": "none"}, "notes_on_the_results": {"notes": ["Of the 1.11 that the ions add to the mean permittivity, 0.29 comes from the vibration at 75 cm⁻¹ (kinetic energy 36% I, 33% Zn, 19% C and 11% N), 0.23 from that at 54 cm⁻¹ (88% I) and 0.19 from that at 73 cm⁻¹ (71% I and 19% Zn). The polar vibrations' mean frequency, weighted by what each adds and taken over inverse squares, is 80 cm⁻¹.", "The lowest optical vibration's kinetic energy is 81% I and 14% Zn, and the highest one's 91% H.", "The structure's symmetry forbids piezoelectricity."], "on_the_method": {"known_error": "In our tests against measurements, in r²SCAN, electronic permittivities of main-group and closed-shell compounds were typically 4% too high (65 crystals), and static ones under 20 were 4% off (85, mostly measured at room temperature), but no tested crystal was molecular or hydrogen-bonded."}}, "run_times": {"this_property": ["r²SCAN+rVV10 finite-difference Γ-point phonons with their ground state (26 atoms, 40 k-points): 6.8 min on 16 vCPUs (Intel Xeon).", "r²SCAN DFPT permittivity and Born charges with their ground state (26 atoms, 40 k-points, further k-points of its own for the field's response): 17 s on 16 vCPUs (AMD EPYC).", "Together these used 1.9 vCPU-hours."]}}